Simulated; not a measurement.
{"material": "amorphous Ge₆₀Ta₄₀ oxide", "family": "optical oxide films and glasses", "design": {"base": "Ge", "second": "Ta", "second_percent": 40, "third": null, "third_percent": 0, "fourth": null, "fourth_percent": 0}, "nominal_atomic_percent": {"Ge": 18.75, "O": 68.75, "Ta": 12.5}, "method": "One cell of this glass, which learned potentials quenched from the melt and DFT then relaxed. One cell's values scatter about the glass's. Springs kept the hot anions from pairing. So fast a quench leaves more disorder than a real glass has, and the composition may really crystallise or unmix. VASP then calculated the cells in r²SCAN+rVV10 at one k-point, without spin. A cell counts as relaxed if no force is over 0.15 eV/Å. A learned potential proposes how the ions follow a strain or a field, and directions in which it slides are pinned. That can leave one cell's modulus a fifth too high. The moduli are Voigt's averages, an upper bound. Neighbours are counted within 1.32 times the cation's usual distance to its three nearest anions, and their means are over the cations. The mean bond length averages each kind of bond's median. The formation energy is from the elements' crystals and molecules, whose runs had their own cutoff and k-meshes, with no correction. The electrons' responses are plain r²SCAN's. The spectrum is of independent electrons on a finer mesh, with the empty bands raised by HSE06's shift. Tauc's line is fitted where α is 30,000 to 200,000 per cm, and no gap is given where it ends well below the cells' lowest transitions. The index is at 633 nm, from ε∞ in a finite field, with that spectrum's dispersion.", "check_against_measurements": {"summary": "Against measurements on dense films and bulk glasses of oxides and oxynitrides, this method's mean error, and its root-mean-square error in a change, were: density 1% low and 5% (45 cases); Young's modulus 18% low and 21% (29 cases); index 1% high and 3% (34 cases); dielectric constant κ 3% low and 37% (76 cases); Tauc gap 13% low and 23% (31 cases, and 1 with no value). Over amorphous materials of all sorts, they were 1% high and 2% for 50 bond lengths, and 1% high and 13% for 53 coordination numbers. No formation energy or thermal conductivity was compared.", "properties": {"density": {"bar": "met", "least_change_taken_as_resolved": "12%"}, "Young's modulus": {"bar": "missed, with an error in a change of 21% (23% among films), against a bar of 11% and 64% for predicting no change", "least_change_taken_as_resolved": "26%"}, "refractive index": {"bar": "missed, with an error in a change of 4.1% among films, against a bar of 3.5% and 19% for predicting no change", "least_change_taken_as_resolved": "7%"}, "dielectric constant κ": {"bar": "missed, with an error in a change of 37% (45% among films), against a bar of 15% and 90% for predicting no change", "least_change_taken_as_resolved": "57%"}, "Tauc gap": {"bar": "missed, with an error in a change of 23%, against a bar of 9% and 39% for predicting no change", "least_change_taken_as_resolved": "26%"}, "mean bond length": {"bar": "missed, with an error in a change of 2.7% among films, against a bar of 2% and 22% for predicting no change", "least_change_taken_as_resolved": "4%"}, "mean coordination number": {"bar": "missed, with an error in a change of 13% (15% among films), against a bar of 10% and 69% for predicting no change", "least_change_taken_as_resolved": "17%"}}}, "atoms_in_the_cell": {"Ge": 18, "O": 66, "Ta": 12}, "density_g_per_cm3": 5.436, "youngs_modulus_gpa": 74.45, "mean_coordination": 4.7, "mean_bond_length_angstrom": 1.849, "formation_energy_ev_per_atom": -2.266, "bulk_modulus_gpa": 58.675, "shear_modulus_gpa": 28.89, "failures": [], "structure_from_the_learned_potential": {"cubic_cell_side_angstrom": 11.226, "positions_angstrom": {"Ge": [[6.71, 9.326, 6.779], [0.865, 2.364, 10.646], [8.938, 7.231, 7.63], [4.884, 5.788, 8.321], [5.994, 9.473, 9.97], [10.642, 8.478, 4.055], [8.276, 9.974, 0.825], [4.851, 7.814, 2.53], [1.092, 4.197, 1.968], [7.977, 0.957, 3.026], [7.861, 7.164, 3.317], [2.742, 4.607, 9.841], [3.698, 7.471, 10.82], [1.494, 8.835, 6.309], [10.429, 2.514, 3.697], [5.379, 3.08, 9.802], [3.994, 3.853, 2.971], [0.813, 11.215, 4.742]], "O": [[0.02, 1.545, 4.917], [7.959, 0.966, 4.767], [9.72, 11.058, 6.728], [2.077, 10.714, 1.356], [6.608, 7.952, 2.411], [5.199, 6.243, 6.683], [4.26, 11.21, 6.338], [3.972, 3.621, 10.684], [0.145, 7.97, 5.576], [9.681, 1.376, 2.622], [6.04, 4.582, 9.007], [4.968, 0.218, 3.603], [7.018, 2.332, 2.492], [0.052, 5.308, 1.171], [9.377, 8.72, 1.322], [2.378, 8.656, 10.473], [8.987, 3.735, 3.898], [7.556, 10.65, 2.3], [5.799, 9.142, 5.309], [1.222, 3.812, 9.721], [0.685, 10.282, 9.851], [8.895, 8.273, 4.141], [9.139, 2.903, 6.454], [1.13, 10.555, 6.331], [8.632, 0.259, 11.214], [9.07, 6.332, 10.968], [5.664, 4.497, 2.926], [0.406, 3.75, 3.512], [10.254, 7.926, 8.511], [11.163, 7.401, 2.808], [6.111, 11.176, 9.618], [8.822, 3.307, 0.852], [7.396, 8.982, 10.855], [8.273, 1.444, 8.568], [2.453, 0.019, 4.03], [2.969, 8.764, 5.389], [3.585, 2.247, 2.465], [4.925, 6.972, 9.594], [1.726, 8.183, 7.896], [4.597, 9.145, 10.958], [8.714, 3.902, 9.527], [8.647, 5.939, 2.293], [3.384, 4.904, 8.228], [11.009, 10.161, 3.779], [4.19, 6.945, 1.2], [6.81, 11.097, 7.001], [6.643, 4.047, 5.887], [9.26, 5.848, 6.563], [3.538, 10.782, 8.951], [8.208, 8.51, 6.705], [6.689, 2.418, 10.666], [5.691, 9.07, 8.204], [1.025, 2.662, 1.136], [7.288, 5.991, 4.534], [7.656, 6.608, 8.645], [3.958, 4.181, 4.734], [2.071, 1.187, 10.305], [2.712, 4.803, 2.236], [4.234, 0.324, 0.509], [6.767, 4.947, 0.47], [4.68, 6.824, 3.985], [10.499, 1.924, 10.205], [4.881, 2.135, 8.392], [2.494, 6.142, 10.579], [0.154, 7.638, 11.029], [4.053, 9.316, 2.865]], "Ta": [[4.976, 0.296, 8.109], [8.459, 0.997, 6.656], [4.211, 10.114, 4.809], [7.8, 5.342, 10.094], [5.381, 5.405, 4.978], [3.605, 0.377, 2.27], [8.615, 1.945, 10.312], [7.627, 4.086, 1.95], [2.676, 10.676, 10.775], [8.434, 4.395, 5.656], [10.3, 6.952, 1.126], [0.624, 8.533, 9.44]]}}, "structure_relaxed_by_dft": {"cubic_cell_side_angstrom": 11.147, "positions_angstrom": {"Ge": [[6.752, 9.234, 6.754], [0.713, 2.512, 10.456], [9.027, 7.194, 7.611], [4.843, 5.714, 8.149], [6.179, 9.338, 9.917], [10.513, 8.369, 4.15], [8.315, 9.936, 0.861], [4.752, 7.736, 2.401], [1.068, 4.137, 1.938], [7.875, 0.937, 3.035], [7.766, 7.152, 3.273], [2.592, 4.744, 9.606], [3.817, 7.466, 10.724], [1.549, 8.713, 6.297], [10.339, 2.472, 3.69], [5.245, 3.144, 9.743], [3.974, 3.701, 2.885], [0.816, 11.1, 4.763]], "O": [[0.061, 1.531, 4.901], [7.896, 0.945, 4.778], [9.721, 11.093, 6.797], [1.817, 10.911, 1.305], [6.519, 7.878, 2.305], [5.164, 6.272, 6.553], [4.229, 11.018, 6.37], [3.814, 3.816, 10.54], [0.105, 7.889, 5.681], [9.589, 1.325, 2.621], [6.008, 4.523, 8.848], [4.936, 0.172, 3.606], [6.936, 2.322, 2.513], [0.095, 5.287, 1.116], [9.3, 8.656, 1.524], [2.605, 8.76, 10.516], [8.908, 3.707, 3.859], [7.451, 10.553, 2.291], [5.834, 9.018, 5.284], [1.034, 4.009, 9.594], [0.712, 10.016, 9.663], [8.752, 8.19, 4.247], [9.067, 2.921, 6.436], [1.181, 10.44, 6.349], [8.601, 0.359, 0.096], [9.064, 6.336, 10.897], [5.605, 4.44, 2.837], [0.39, 3.716, 3.485], [10.442, 7.59, 8.535], [11.03, 7.225, 2.954], [6.073, 11.067, 9.649], [8.716, 3.303, 0.839], [7.749, 9.016, 10.589], [8.014, 1.524, 8.533], [2.441, 11.121, 4.008], [2.937, 8.632, 5.242], [3.635, 2.106, 2.298], [4.935, 6.783, 9.506], [1.954, 8.025, 7.834], [5.098, 8.713, 11.1], [8.59, 3.937, 9.467], [8.578, 5.907, 2.278], [3.318, 4.856, 8.005], [10.911, 10.04, 3.825], [3.945, 6.785, 1.193], [6.771, 11.003, 6.993], [6.542, 4.015, 5.843], [9.193, 5.848, 6.468], [3.49, 10.698, 8.956], [8.358, 8.612, 6.834], [6.498, 2.458, 10.69], [5.736, 8.953, 8.188], [0.919, 2.648, 1.037], [7.188, 5.914, 4.438], [7.642, 6.648, 8.562], [3.919, 4.044, 4.643], [1.916, 1.357, 9.992], [2.706, 4.674, 2.168], [4.092, 0.048, 0.426], [6.693, 5.011, 0.479], [4.605, 6.762, 3.88], [10.312, 1.977, 10.001], [4.764, 2.101, 8.401], [2.344, 6.408, 10.127], [0.245, 7.752, 0.039], [3.962, 9.261, 2.744]], "Ta": [[4.953, 0.264, 8.138], [8.394, 1.034, 6.666], [4.226, 10.011, 4.805], [7.723, 5.404, 10.037], [5.293, 5.339, 4.881], [3.537, 0.207, 2.211], [8.436, 1.998, 10.281], [7.535, 4.091, 1.966], [2.366, 10.778, 10.619], [8.339, 4.39, 5.607], [10.24, 6.911, 1.201], [0.897, 8.198, 9.463]]}}, "run_times": ["melt and quench on the learned potential PET-MAD-S 1.6 (with VASP's single points, to correct its pressure), 6 runs (96 to 99 atoms): 6,059 to 8,557 s each on 4 vCPUs (AMD EPYC, Intel Xeon).", "r²SCAN+rVV10 relaxation in VASP, 6 runs (96 to 99 atoms): 685 to 2,013 s each on 16 vCPUs (AMD EPYC, Intel Xeon).", "r²SCAN response to a field in VASP, 4 runs (96 to 99 atoms): 2,676 to 3,212 s each on 16 vCPUs (AMD EPYC).", "r²SCAN+rVV10 force constants in VASP, 4 runs (96 to 99 atoms): 918 to 1,197 s each on 16 vCPUs (AMD EPYC, Intel Xeon).", "r²SCAN+rVV10 elastic constants in VASP, 6 runs (96 to 99 atoms): 1,663 to 2,878 s each on 16 vCPUs (AMD EPYC, Intel Xeon).", "HSE06 levels in VASP, 4 runs (96 to 99 atoms): 217 to 373 s each on 16 vCPUs (AMD EPYC).", "r²SCAN optical spectrum in VASP, 4 runs (96 to 99 atoms): 687 to 1,211 s each on 16 vCPUs (AMD EPYC).", "r²SCAN response to a field in VASP (again, by damped steps, as the Born charges had missed their sum rule) (96 atoms): 3,639 s on 16 vCPUs (AMD EPYC)."]}